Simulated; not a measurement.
{"formula": "NbOI2Br", "space_group": "C2", "property": "relaxed structure and formation energy", "method": {"name": "r²SCAN+rVV10", "program": "dft", "known_error": "On crystals of molecules or chains in our tests, it missed measured formation enthalpies by 0.07 eV per atom and volumes by 3% on average. Its competing phases and elements may have used any of our builds. Put on one zero, their energies agreed within 0.13 meV per atom in nine of ten, but about one magnetic run in fifty ended in another state."}, "notes": ["A learned potential took the relaxation's first steps, and DFT finished it. No distortion of lower symmetry was looked for, except any that an order of spins or orbitals brings, so the crystal may be unstable against one.", "The values with spin–orbit coupling rest on a further run, with no atom moved. All the others leave it out.", "The hull is built from a list of measured and predicted phases of these elements, in the same method. Most of those were relaxed by a learned potential and then loosely by DFT, which in a few left the potential's cell as it was.", "In our tests the cohesive energies of 22 transition metals missed by 0.4 eV per atom on average, and a compound carries its elements' errors in proportion.", "A label such as I1 counts that element's sites, in the structure's order.", "The formation energy is relative to bcc Nb, O₂ molecules, solid I₂ and solid Br₂.", "Our list of phases has no other structure of this formula, so none was compared.", "The gap of a halide in r²SCAN+rVV10 is typically 25 to 35% too narrow, by our tests.", "With spin–orbit coupling a gap in r²SCAN+rVV10 is usually too narrow, so it needn't be nearer the real one than the gap without."], "structure": {"cell": {"a": 14.355, "b": 3.895, "c": 12.164, "beta": 118.92}, "sites": [["Nb", "4c", 0.116, 0, 0.1858], ["O", "4c", 0.109, 0.536, 0.1754], ["I", "4c", 0.106, 0.0415, 0.3982], ["I", "4c", 0.1743, 0.5424, 0.7234], ["Br", "4c", 0.097, 0.0496, 0.9528]], "relaxed_in": "r²SCAN+rVV10", "before_relaxation": {"source": "a calculated one, made by putting other elements into a structure from the Materials Project or the Crystallography Open Database and relaxing it with the learned potential PET-OMat", "space_group": "C2", "cell": {"a": 15.419, "b": 4.01, "c": 13.113, "beta": 121.13}, "sites": [["Nb", "4c", 0.1139, 0, 0.1798], ["O", "4c", 0.1086, 0.548, 0.1718], ["I", "4c", 0.1021, 0.0548, 0.3761], ["I", "4c", 0.1856, 0.556, 0.7261], ["Br", "4c", 0.0902, 0.0639, 0.9594]]}}, "values": {"formation_energy_eV_per_atom": -1.327, "energy_above_hull_meV_per_atom": 2, "cohesive_energy_eV_per_atom": 4.13, "band_gap_eV": 1.29, "gap_is_direct": true, "least_direct_gap_eV": 1.29, "density_g_per_cm3": 4.94, "volume_Å3_per_atom": 29.77, "magnetic_order": "none", "formation_energy_with_spin_orbit_eV_per_atom": -1.323, "band_gap_with_spin_orbit_eV": 1.15, "least_direct_gap_with_spin_orbit_eV": 1.15, "dimensions_of_bonding": 1, "is_polar": true, "nearest_neighbours_Å": {"Nb–O": 1.81, "Nb–I": 2.66, "Nb–Br": 2.69}, "neighbours": {"Nb": "2 O at 1.81 and 2.09 Å (173° apart), 2 I at 2.66 Å and 2 Br at 2.69 and 2.72 Å [NbO₂I₂Br₂ octahedron, uneven bonds, angles 80 to 100°]", "O": "2 Nb at 1.81 and 2.09 Å (173° apart)", "I1": "1 Nb at 2.66 Å", "I2": "1 Nb at 2.66 Å", "Br": "2 Nb at 2.69 and 2.72 Å (99° apart)"}, "shortest_distances_of_other_pairs_Å": {"Nb–Nb": 3.9}, "lowest_mixture_of_other_formulas": [{"formula": "NbOIBr2", "space_group": "C2", "share_of_atoms": 0.5, "formation_energy_eV_per_atom": -1.45, "structure_is_from": "OQMD"}, {"formula": "NbI5", "space_group": "P-1", "share_of_atoms": 0.3, "formation_energy_eV_per_atom": -0.526, "structure_is_from": "the Materials Project"}, {"formula": "NbO2I", "space_group": "Pnma", "share_of_atoms": 0.2, "formation_energy_eV_per_atom": -2.233, "structure_is_from": "the Materials Project"}], "energy_above_that_mixture_meV_per_atom": 2}, "notes_on_the_results": {"notes": ["Through its 2 O, 2 I and 2 Br, Nb shares an edge with 1 Nb, and corners with 2 Nb (Nb–O–Nb 173°).", "The strongest bonds, judged by their lengths, form chains, and the shortest contact between those is I–Br at 3.96 Å.", "No moments survive from a start with parallel spins.", "The band gap is direct, at a point near k = (0.24, 0, 0.01). The valence bands are as high at a point near k = (0.4, 0, −0.18), to within 0.01 eV. The conduction bands are as low at a point near k = (0.53, 0.04, 0.02), to within 0.01 eV. Here k is in the reciprocal axes of the conventional cell."]}, "run_times": {"relaxation_and_ground_state": ["The learned potential PET-MAD, first guess at the structure, which DFT may not use (10 atoms): 11 s on 4 vCPUs (Intel Xeon).", "r²SCAN+rVV10 single point, 2 runs (10 atoms): 16 s (20 k-points) and 35 s (36 k-points, spin-polarised) on 4 vCPUs (Intel Xeon).", "r²SCAN+rVV10 relaxation, 2 runs (10 atoms): 16 s (36 k-points, 9 steps) and 25 s (135 k-points, 4 steps) on 16 vCPUs (Intel Xeon).", "r²SCAN+rVV10 single point with band energies, 2 runs (10 atoms, 36 k-points): 18 s (bands at 42 k-points) and 22 s (bands at 100 k-points) on 16 vCPUs (Intel Xeon).", "r²SCAN+rVV10 single point with band energies (10 atoms, 36 k-points, bands at 10 k-points): 22 s on 4 vCPUs (Intel Xeon).", "r²SCAN+rVV10+SOC single point with band energies, 2 runs (10 atoms, 20 k-points): 23 s (bands at 16 k-points) and 27 s (with a search for the band edges over many further k-points) on 16 vCPUs (Intel Xeon).", "Together these used 41 vCPU-minutes."]}}